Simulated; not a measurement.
{"formula": "Ti3SiN2", "space_group": "P6_3/mmc", "property": "dilute substitutional solute", "of": {"solute": "Ga"}, "method": {"name": "r²SCAN supercell, relaxed in a fixed cell and corrected for its strain", "program": "dft", "known_error": "In pure non-magnetic metals, plain r²SCAN missed 22 measured heats of solution by 0.13 eV on average and up to 0.5, 32 changes of volume by 0.6 Å³ and up to 3.8, with transition metals' the worst, and 18 bindings with a vacancy by 0.07 eV and up to 0.2, and all three heats at saturation were 0.3 to 0.7 eV too high; no compound was checked."}, "notes": ["One atom of Ga took the place of one of Si or Ti or N in a supercell of 108 atoms that repeats every 8.9 Å, and the atoms were relaxed in the fixed cell. Each of four unlike sites was calculated.", "An element's sites are numbered in the order in which the structure lists them."], "structure": {"cell": {"a": 2.97, "c": 17.755}, "sites": [["Ti", "2a", 0, 0, 0], ["Ti", "4f", "1/3", "2/3", 0.1366], ["Si", "2b", 0, 0, 0.25], ["N", "4f", "1/3", "2/3", 0.569]], "relaxed_in": "r²SCAN", "starting_structure": "a calculated one from the Open Quantum Materials Database"}, "values": {"replaces": "Si", "heat_of_solution_from_its_element_eV": -0.54, "chemical_potential_of_the_replaced_atom_for_that_heat_from_its_element_eV": -0.39, "heat_of_solution_at_saturation_eV": -0.18, "change_of_volume_Å3_per_solute_atom": 2.4}, "ground_state": {"method": "r²SCAN", "program": "dft", "energy_above_hull_meV_per_atom": 42, "magnetic_order": "none"}, "notes_on_the_results": {"notes": ["Its heat of solution on Si is −0.54 eV, counted from α-Ga (space group Cmce), so dissolving it gives off heat. By these energies the host lies above a mixture of other phases, and so can't grow in equilibrium. The conditions that those would set stand in for its growth, and of them the one that favours the solute most is taken, with a chemical potential, counted from the element at 0 K, of −0.39 eV for Si, in equilibrium with solid TiN from the Materials Project, solid TiSi from the Materials Project and solid Ti₅Si₃N (structure by analogy). The heat would be 2.58 eV on Ti2, 3.16 eV on Ti1 and 4.16 eV on N, in the growth that favours each. So those differences needn't be site preferences. The Ga prefers the site of Si to that of Ti2 by 3.46 eV where the host is grown poorest in Si or N, and the site of Si to that of Ti2 by 2.78 eV where it is poorest in Ti. At saturation the heat on Si is −0.18 eV, with chemical potentials, counted from the elements at 0 K, of −0.03 eV for Ga and −0.05 eV for Si, in equilibrium with solid TiN from the Materials Project, solid TiSi from the Materials Project and solid GaTi₄N₃ (structure by analogy). That heat depends on how stable solid GaTi₄N₃ really is, for which only a predicted structure was used. With little or no cost even then, it may dissolve far beyond the dilute limit, or form a compound that isn't listed. The host lies 42 meV per atom above its competing phases of other formulas, and is taken as level with them for the chemical potentials, which is a convention: setting them by the host and some of those phases could move a heat by many times that much.", "With the Ga on Si, relaxing moves the nearest atoms: 6 Ti by 0.04 Å outwards; 6 Si by 0.03 Å inwards. The Ga stays on the site, and as nearest neighbours has 6 Ti at 2.68 Å and 6 Si at 2.94 Å. By the cell's stress and the host's bulk modulus, each atom of Ga would swell the crystal by 2.4 Å³, or 21% of a mean atom's volume. This state has no moments, and no run started with one on the solute.", "On Ti2 the Ga would change the volume by +1.5 Å³, and has 3 N at 2.14 Å. On Ti1 it would change the volume by +0.3 Å³, and has 6 N at 2.08 Å. On N it would change the volume by +14.6 Å³, and has 6 Ti at 2.28 to 2.35 Å.", "No site between the atoms was calculated. Each cell was relaxed again after the Ga had been pushed 0.3 Å off its place, so that no symmetry could hold it. That gained no more than 0.02 eV. A lower form may still have been missed. Zero-point motion and the entropy of vibrations are left out."]}, "run_times": {"this_property": ["Choice of a supercell: 1 s on 16 vCPUs (AMD EPYC).", "r²SCAN single point, 11 runs: from 7 s (12 atoms, 1,764 k-points) to 6.4 min (108 atoms, 196 k-points) on 16 vCPUs (Intel Xeon), summing to 26 min.", "r²SCAN relaxation in a fixed cell, 12 runs (108 atoms, 18 k-points): from 39 s (5 steps) to 5.7 min (6 steps) on 16 vCPUs, summing to 26 min.", "Together these used 14 vCPU-hours.", "Its runs, timed or not, include those on the perfect crystal, but not any shared ones behind its elements' energies and its competing phases."]}}